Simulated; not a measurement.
{"formula": "CuGaSe2", "space_group": "I-42d", "property": "the gap in a hybrid made for molecules, with unscreened exchange at long range", "method": {"name": "a long-range corrected hybrid, starting from the crystal as relaxed in r²SCAN", "program": "dft", "settings": {"hybrid": "CAM-B3LYP"}, "run_in": "CAM-B3LYP", "as_run": ["The DFT code calculated the crystal as relaxed in r²SCAN, with no atom moved, in CAM-B3LYP, which has 19% exact exchange at short range and 65% at long range, with parameters fitted to molecules."], "in_general": "CAM-B3LYP (Yanai et al., 2004) and LC-ωPBE (Vydrov and Scuseria, 2006) lack a crystal's screening. Spin–orbit coupling and zero-point motion are left out. Allowing for those, in our tests CAM-B3LYP's gaps were 1 to 3 eV too wide in semiconductors and main-group oxides, and LC-ωPBE's 4 to 5, reaching 5 and 7 with partly filled d shells. CAM-B3LYP was within about 1 eV in alkali halides and alkaline-earth fluorides. The DFT code gives the levels and the moments. Our own scripts find the band edges, taking levels between the k-mesh's points from a like hybrid of shorter range."}, "notes": ["The DFT code calculated the crystal as relaxed in r²SCAN, with no atom moved, in CAM-B3LYP, which has 19% exact exchange at short range and 65% at long range, with parameters fitted to molecules."], "values": {"band_gap_by_CAM-B3LYP_in_eV": 3.81}, "structure": {"cell": {"a": 5.608, "c": 11.097}, "sites": [["Cu", "4a", 0, 0, 0], ["Ga", "4b", 0, 0, 0.5], ["Se", "8d", 0.2464, 0.25, 0.125]], "relaxed_in": "r²SCAN", "starting_structure": "a measured one from the Crystallography Open Database"}, "notes_on_the_results": {"notes": ["Band gap (CAM-B3LYP): 3.81 eV, direct, at Γ. r²SCAN's own gap is 0.57 eV, and direct."]}, "run_times": {"this_calculation": ["CAM-B3LYP single point (8 atoms, 5×5×5 k-mesh): 76 s on 16 vCPUs (AMD EPYC).", "The DFT code, double-range-separated hybrid single point with band energies (8 atoms, 5×5×5 k-mesh, bands at 1 k-point): 99 s on 16 vCPUs (Intel Xeon).", "Together these used 47 vCPU-minutes."]}}